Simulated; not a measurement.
{"formula": "YFeGe2", "space_group": "Pnma", "property": "relaxed structure and formation energy", "method": {"name": "r²SCAN", "program": "dft", "known_error": "On magnetic metals in our tests, it missed measured formation enthalpies by 0.08 eV per atom and volumes by 2% on average. Its competing phases and elements may have used any of our builds. Put on one zero, their energies agreed within 0.13 meV per atom in nine of ten, but about one magnetic run in fifty ended in another state."}, "notes": ["A learned potential took the relaxation's first steps, and DFT finished it. No distortion of lower symmetry was looked for, except any that an order of spins or orbitals brings, so the crystal may be unstable against one.", "The hull is built from a list of measured and predicted phases of these elements, in the same method. Most of those were relaxed by a learned potential and then loosely by DFT, which in a few left the potential's cell as it was.", "In our tests the cohesive energies of 22 transition metals missed by 0.4 eV per atom on average, and a compound carries its elements' errors in proportion.", "The states at the Fermi level are averaged over about 0.1 eV.", "A label such as Ge1 counts that element's sites, in the structure's order.", "The formation energy is relative to hcp Y (ferromagnetic in r²SCAN, unlike the real metal; the moments lower that metal by about 40 meV per Y atom), ferromagnetic bcc Fe and diamond Ge.", "r²SCAN puts the magnetic metals Cr, Fe and Co too low in energy beside many of their compounds, so one that has been made can seem unstable, most of all where that element is among its competing phases. In our tests, the formation energies of CoSb, Co₂P, Zr₂Co, HfCo₂, FeGe, FeSi and Cr₃Si lay about 0.1 to 0.2 eV per atom above measured ones, but those of Pt's alloys with Cr or Fe (CrPt₃, FePt, FePt₃ and Fe₃Pt) lay about as far below.", "r²SCAN can give a metal moments that are too large, or that the real one lacks, and can choose the wrong order."], "values": {"formation_energy_eV_per_atom": -0.502, "energy_above_hull_meV_per_atom": 52, "cohesive_energy_eV_per_atom": 4.64, "band_gap_eV": 0.0, "states_at_fermi_level_per_eV_per_atom": 0.33, "unenhanced_sommerfeld_coefficient_mJ_per_K2_per_mol_of_atoms": 0.78, "density_g_per_cm3": 6.66, "volume_Å3_per_atom": 18.08, "magnetic_order": "antiferromagnetic", "kind_of_order_is_decided_in_this_method": true, "net_moment_μB_per_formula_unit": 0.0, "dimensions_of_bonding": 3, "is_polar": false, "nearest_neighbours_Å": {"Fe–Ge": 2.39, "Y–Ge": 2.97}, "neighbours": {"Y": "9 Ge at 2.97 to 3.29 Å and 2 Fe at 3.32 Å", "Fe": "5 Ge at 2.39 to 2.60 Å, 2 Fe at 2.89 Å and 2 Y at 3.32 Å", "Ge1": "2 Fe at 2.41 and 2.60 Å, 2 Ge at 2.53 Å and 5 Y (2 at 2.97, 2 at 3.04 and 1 at 3.29 Å)", "Ge2": "3 Fe (1 at 2.39 and 2 at 2.51 Å), 2 Ge at 2.53 Å and 4 Y (2 at 2.97, 1 at 3.13 and 1 at 3.19 Å)"}, "shortest_distances_of_other_pairs_Å": {"Y–Y": 3.91}, "lowest_mixture_of_other_formulas": [{"formula": "YFe2Ge2", "space_group": "I4/mmm", "share_of_atoms": 0.625, "formation_energy_eV_per_atom": -0.473, "structure_is_from": "the Materials Project"}, {"formula": "Y3Ge5", "space_group": "Fdd2", "share_of_atoms": 0.333, "formation_energy_eV_per_atom": -0.774, "structure_is_from": "the Materials Project"}, {"formula": "Ge", "share_of_atoms": 0.042}], "energy_above_that_mixture_meV_per_atom": 52}, "structure": {"cell": {"a": 7.277, "b": 3.914, "c": 10.158}, "sites": [["Y", "4c", 0.1457, 0.25, 0.1342], ["Fe", "4c", 0.4885, 0.25, 0.8955], ["Ge", "4c", 0.1514, 0.25, 0.8106], ["Ge", "4c", 0.219, 0.25, 0.4375]], "relaxed_in": "r²SCAN", "before_relaxation": {"source": "a calculated one from the Alexandria database", "space_group": "Pnma", "cell": {"a": 6.876, "b": 4.155, "c": 10.006}, "sites": [["Y", "4c", 0.1738, 0.25, 0.127], ["Fe", "4c", 0.4804, 0.25, 0.8889], ["Ge", "4c", 0.1341, 0.25, 0.8176], ["Ge", "4c", 0.1804, 0.25, 0.4269]]}}, "notes_on_the_results": {"notes": ["Another structure of this formula, one from the Materials Project in space group P2_1/m, lies 29 meV per atom above the crystal."]}, "run_times": {"relaxation_and_ground_state": ["The learned potential PET-OMat, first guess at the structure, which DFT may not use (16 atoms): 13 s on 4 vCPUs (AMD EPYC).", "r²SCAN single point, 2 runs (16 atoms): 35 s (168 k-points, light settings) and 36 s (36 k-points, spin-polarised) on 4 vCPUs (Intel Xeon).", "r²SCAN single point, 22 runs (spin-polarised): from 6 s (16 atoms, 168 k-points, light settings) to 70 s (32 atoms, 90 k-points, light settings) on 16 vCPUs, summing to 12 min.", "r²SCAN relaxation, 4 runs (16 atoms, 144 k-points, spin-polarised): from 26 s (2 steps) to 2.4 min (18 steps) on 16 vCPUs (Intel Xeon), summing to 5.8 min.", "r²SCAN single point with band energies (16 atoms, 320 k-points, bands at 234 k-points, spin-polarised): 1.7 min on 16 vCPUs (Intel Xeon).", "Together these used 5.2 vCPU-hours."]}}